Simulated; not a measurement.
{"formula": "C14H13PS", "space_group": "P2_1", "property": "electric field gradients and quadrupole couplings", "method": {"name": "r²SCAN+rVV10", "program": "dft", "known_error": "In our tests on 74 crystals, 83 quadrupole couplings of various elements lay typically 10% from the measured ones, and within 25% four times in five, though small ones can be far off."}, "notes": ["The gradients are for atoms at rest. Vzz is the tensor's principal value of largest size. A coupling is the size of eQVzz/h, for the isotope's tabulated quadrupole moment Q (Stone, IAEA, INDC(NDS)-0833, 2021). A site's number counts its element's sites in the structure's order.", "Our tests had no ²H. Where water or a CH₃, NH₃ or NH₄ group turns, a measured coupling is an average, and can be far smaller.", "The remaining notes are on the crystal's structure and ground state.", "In a crystal of molecules, the gap in r²SCAN+rVV10 was typically 35 to 45% narrower than by G₀W₀ in our tests."], "caution": "Some of these results are doubtful; see the notes after them.", "values": {"sites": {"C1": {"Vzz_1e21_V_per_m2": 2.03, "asymmetry": 0.74}, "C2": {"Vzz_1e21_V_per_m2": 1.01, "asymmetry": 0.86}, "C3": {"Vzz_1e21_V_per_m2": 3.37, "asymmetry": 0.13}, "C4": {"Vzz_1e21_V_per_m2": 3.02, "asymmetry": 0.1}, "C5": {"Vzz_1e21_V_per_m2": 3.05, "asymmetry": 0.13}, "C6": {"Vzz_1e21_V_per_m2": 0.98, "asymmetry": 0.85}, "C7": {"Vzz_1e21_V_per_m2": 3.45, "asymmetry": 0.06}, "C8": {"Vzz_1e21_V_per_m2": 3.14, "asymmetry": 0.02}, "C9": {"Vzz_1e21_V_per_m2": 3.07, "asymmetry": 0.27}, "C10": {"Vzz_1e21_V_per_m2": 2.13, "asymmetry": 0.56}, "C11": {"Vzz_1e21_V_per_m2": 3.0, "asymmetry": 0.05}, "C12": {"Vzz_1e21_V_per_m2": 2.99, "asymmetry": 0.09}, "C13": {"Vzz_1e21_V_per_m2": 3.17, "asymmetry": 0.09}, "C14": {"Vzz_1e21_V_per_m2": 2.92, "asymmetry": 0.08}, "H1": {"Vzz_1e21_V_per_m2": 2.83, "asymmetry": 0.02, "isotope": "2H", "quadrupole_coupling_size_MHz": 0.196, "highest_NQR_line_MHz": 0.148}, "H2": {"Vzz_1e21_V_per_m2": 2.87, "asymmetry": 0.05, "isotope": "2H", "quadrupole_coupling_size_MHz": 0.199, "highest_NQR_line_MHz": 0.151}, "H3": {"Vzz_1e21_V_per_m2": 2.66, "asymmetry": 0.01, "isotope": "2H", "quadrupole_coupling_size_MHz": 0.184, "highest_NQR_line_MHz": 0.138}, "H4": {"Vzz_1e21_V_per_m2": 2.75, "asymmetry": 0.03, "isotope": "2H", "quadrupole_coupling_size_MHz": 0.19, "highest_NQR_line_MHz": 0.144}, "H5": {"Vzz_1e21_V_per_m2": 2.77, "asymmetry": 0.06, "isotope": "2H", "quadrupole_coupling_size_MHz": 0.191, "highest_NQR_line_MHz": 0.147}, "H6": {"Vzz_1e21_V_per_m2": 2.8, "asymmetry": 0.04, "isotope": "2H", "quadrupole_coupling_size_MHz": 0.193, "highest_NQR_line_MHz": 0.147}, "H7": {"Vzz_1e21_V_per_m2": 2.72, "asymmetry": 0.03, "isotope": "2H", "quadrupole_coupling_size_MHz": 0.188, "highest_NQR_line_MHz": 0.142}, "H8": {"Vzz_1e21_V_per_m2": 2.87, "asymmetry": 0.06, "isotope": "2H", "quadrupole_coupling_size_MHz": 0.199, "highest_NQR_line_MHz": 0.152}, "H9": {"Vzz_1e21_V_per_m2": 2.86, "asymmetry": 0.06, "isotope": "2H", "quadrupole_coupling_size_MHz": 0.197, "highest_NQR_line_MHz": 0.151}, "H10": {"Vzz_1e21_V_per_m2": 2.83, "asymmetry": 0.06, "isotope": "2H", "quadrupole_coupling_size_MHz": 0.196, "highest_NQR_line_MHz": 0.15}, "H11": {"Vzz_1e21_V_per_m2": 2.85, "asymmetry": 0.05, "isotope": "2H", "quadrupole_coupling_size_MHz": 0.197, "highest_NQR_line_MHz": 0.15}, "H12": {"Vzz_1e21_V_per_m2": 2.86, "asymmetry": 0.05, "isotope": "2H", "quadrupole_coupling_size_MHz": 0.198, "highest_NQR_line_MHz": 0.151}, "H13": {"Vzz_1e21_V_per_m2": 2.89, "asymmetry": 0.05, "isotope": "2H", "quadrupole_coupling_size_MHz": 0.199, "highest_NQR_line_MHz": 0.152}, "P": {"Vzz_1e21_V_per_m2": -1.35, "asymmetry": 0.46}, "S": {"Vzz_1e21_V_per_m2": 19.0, "asymmetry": 0.06, "Vzz_axis": "towards a neighbouring P", "isotope": "33S", "quadrupole_coupling_size_MHz": 31.9, "highest_NQR_line_MHz": 16.0}}}, "structure": {"cell": {"a": 8.244, "b": 9.033, "c": 8.739, "beta": 115.53}, "sites": [["C", "2a", 0.0195, 0, 0.2711], ["C", "2a", 0.0309, 0.0043, 0.9361], ["C", "2a", 0.0394, 0.0934, 0.4049], ["C", "2a", 0.0771, 0.5811, 0.5185], ["C", "2a", 0.1162, 0.3929, 0.7845], ["C", "2a", 0.1534, 0.9187, 0.8754], ["C", "2a", 0.2125, 0.4751, 0.5744], ["C", "2a", 0.2317, 0.3809, 0.7074], ["C", "2a", 0.2598, 0.8103, 0.0136], ["C", "2a", 0.2734, 0.8457, 0.1748], ["C", "2a", 0.3386, 0.6806, -0.0077], ["C", "2a", 0.3629, 0.7536, 0.3137], ["C", "2a", 0.4228, 0.5856, 0.1295], ["C", "2a", 0.4359, 0.6218, 0.2895], ["H", "2a", -0.0116, 0.1125, 0.8775], ["H", "2a", 0.0621, 0.6555, 0.4159], ["H", "2a", 0.0891, 0.4386, 0.0881], ["H", "2a", 0.0746, 0.8618, 0.7559], ["H", "2a", 0.1369, 0.3217, 0.8915], ["H", "2a", 0.1445, 0.1765, 0.4464], ["H", "2a", 0.2436, 0.9953, 0.8524], ["H", "2a", 0.3038, 0.4656, 0.5153], ["H", "2a", 0.3381, 0.2992, 0.7524], ["H", "2a", 0.3315, 0.6521, 0.869], ["H", "2a", 0.3745, 0.7819, 0.4387], ["H", "2a", 0.4758, 0.4808, 0.1106], ["H", "2a", 0.5038, 0.5481, 0.3962], ["P", "2a", 0.1638, 0.0205, 0.1647], ["S", "2a", 0.3233, 0.1934, 0.2386]], "relaxed_in": "r²SCAN+rVV10", "starting_structure": "a measured one from the Crystallography Open Database"}, "ground_state": {"method": "r²SCAN+rVV10", "program": "dft", "energy_above_hull_meV_per_atom": 120, "magnetic_order": "none"}, "notes_on_the_results": {"notes": ["Among the atoms of S, Vzz lies along 2 different directions.", "By Löwdin's projections, S's p orbital along the axis of Vzz holds 1.19 electrons, and the two across it 1.78 each on average. These counts move charge from anions to cations, so they compare only between sites with like neighbours, and to about 0.03 electron. In our tests such counts followed large changes of a gradient, but not always those of about 10%.", "Where the asymmetry is near 1, Vzz's sign and axis say little."]}, "run_times": {"this_property": ["r²SCAN+rVV10 single point with electric field gradients (58 atoms, 72 k-points): 22 s on 16 vCPUs (AMD EPYC).", "r²SCAN+rVV10 single point (58 atoms, 72 k-points): 58 s on 16 vCPUs (Intel Xeon).", "Together these used 21 vCPU-minutes."]}}